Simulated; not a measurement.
{"formula": "Ca2NiH4", "space_group": "C2/c", "property": "spin–orbit splittings at the band edges", "method": {"name": "r²SCAN with spin–orbit coupling", "program": "dft", "known_error": "In our tests on 11 semiconductors with no atom heavier than tellurium, r²SCAN's split-off energies were typically 5% under the measured ones (in Carrier and Wei, arXiv:cond-mat/0403409), while its gaps are usually too narrow, and its spin splittings have had only one test against measurement (Sakano et al., arXiv:1205.3005)."}, "notes": ["The bands, and so the gap, were made self-consistent with spin–orbit coupling, with no atom moved.", "The crystal has an inversion, which with time reversal keeps every level twofold, so no band's spins are split.", "Coordinates of k are in the reciprocal axes of the conventional cell.", "The remaining notes are on the crystal's structure and ground state.", "The gap in r²SCAN is typically 20 to 30% too narrow, by our tests."], "values": {"r²SCAN_gap_without_the_coupling_eV": 1.41, "r²SCAN_gap_with_the_coupling_eV": 1.4, "valence_top_at": "near k = (0.67, 0, −0.33)", "conduction_bottom_at": "Γ", "valence_spin_splitting_meV": 0, "valence_spin_splitting_coefficient_α_eV_Å": 0, "conduction_spin_splitting_meV": 0, "conduction_spin_splitting_coefficient_α_eV_Å": 0}, "structure": {"cell": {"a": 15.273, "b": 7.025, "c": 7.095, "beta": 111.12}, "sites": [["Ca", "4e", 0, -0.0023, 0.25], ["Ca", "4e", 0, 0.5079, 0.25], ["Ca", "8f", 0.2413, 0.0082, 0.9184], ["Ni", "8f", 0.1165, 0.2315, 0.0857], ["H", "8f", 0.008, 0.2668, 0.025], ["H", "8f", 0.1272, 0.0063, 0.0926], ["H", "8f", 0.1376, 0.2842, 0.8889], ["H", "8f", 0.1864, 0.3189, 0.2896]], "relaxed_in": "r²SCAN", "starting_structure": "a guess, made by putting other elements into another crystal's structure, and relaxing or resizing it with learned potentials"}, "ground_state": {"method": "r²SCAN", "program": "dft", "energy_above_hull_meV_per_atom": 10, "magnetic_order": "none"}, "notes_on_the_results": {"notes": ["Without the coupling, neither edge is a threefold level that lies clear of the other bands, so no split-off energy is given."]}, "run_times": {"this_property": ["r²SCAN+SOC single point with band energies (28 atoms, 30 k-points, with a search for the band edges over many further k-points): 18 s on 16 vCPUs (AMD EPYC)."]}}